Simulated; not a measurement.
{"formula": "K4La3NpTe8", "space_group": "R-3m", "property": "magnetic ground state among collinear orders", "method": {"name": "r²SCAN+rVV10", "program": "dft", "known_error": "On compounds of Ce, Yb and the actinides in our tests, it told rightly whether a magnet has a net moment or is an antiferromagnet in 29 of 41, and gave moments to 30 of 43 that have no magnetic order."}, "notes": ["The moments are spins alone, and a site's is that within a sphere whose radius is about 0.4 of its atom's shortest bond.", "The values with spin–orbit coupling rest on a further run, with no atom moved and the spins started along c. All the others leave it out. A small change in an actinide's spin doesn't show that the coupling matters little.", "A partly filled 5f shell has several states in r²SCAN, and a calculation can end in one that is up to 0.1 eV per atom above the lowest, with another gap and another ranking of the magnetic orders.", "The moments on neptunium are the spins alone, without the orbital moment, which opposes the spin and is usually as large or larger. The real moments on neptunium, and their order, may be quite different, or they may vanish.", "With moments on an open 5f shell, the gap in r²SCAN+rVV10 was typically one to two thirds of HSE06's in our tests, both without spin–orbit coupling, which may narrow them.", "With spin–orbit coupling a gap in r²SCAN+rVV10 is usually too narrow, so it needn't be nearer the real one than the gap without."], "caution": "Some of these results are doubtful; see the notes after them.", "values": {"magnetic_order": "ferromagnetic", "kind_of_order_is_decided_in_this_method": false, "net_moment_μB_per_formula_unit": 4.0, "magnetisation_T": 0.077, "site_moments_μB": {"Np": 3.84}, "with_spin_orbit": {"sizes_of_spin_moments_μB": {"Np": 3.72}, "net_spin_moment_μB_per_formula_unit": 3.88}, "without_it_on_the_same_k_points": {"sizes_of_spin_moments_μB": {"Np": 3.84}, "net_spin_moment_μB_per_formula_unit": 4.0}, "list_of_orders": [{"order": "spins opposed in 2/3 of the Np–Np pairs at 9.33 Å and 1/3 at 9.70 Å", "energy_meV_per_magnetic_atom": -14.0}, {"order": "spins opposed in none of the Np–Np pairs at 9.33 Å and all at 9.70 Å", "energy_meV_per_magnetic_atom": 0.0}, {"order": "parallel spins", "energy_meV_per_magnetic_atom": 0}, {"order": "spins opposed in 2/3 of the Np–Np pairs at 9.33 Å and 2/3 at 9.70 Å", "energy_meV_per_magnetic_atom": 198}]}, "structure": {"cell": {"a": 9.329, "c": 24.194}, "sites": [["K", "3a", 0, 0, 0], ["K", "9e", 0.5, 0, 0], ["La", "9d", 0.5, 0, 0.5], ["Np", "3b", 0, 0, 0.5], ["Te", "6c", 0, 0, 0.2406], ["Te", "18h", 0.1645, 0.8355, 0.5729]], "relaxed_in": "r²SCAN+rVV10", "starting_structure": "a calculated one from the Alexandria database"}, "ground_state": {"method": "r²SCAN+rVV10", "program": "dft", "energy_above_hull_meV_per_atom": 0}, "notes_on_the_results": {"notes": ["By their coarse meshes of k-points, the list's energies can be several meV off.", "The magnetic order is undecided, since the states that were compared may fill their orbitals differently. The values are for the one that ends lowest.", "This is the lowest state found from four collinear starts. The list's distances and energies, per Np, are from rougher runs with fewer k-points, on the structure relaxed from parallel spins. With the two compared states relaxed and with the full k-points, the best other state lies 196 meV per Np higher.", "The rougher runs and the final ones disagree by far more than their k-points explain, so they probably reached different fillings of the orbitals. So the differences from parallel spins in the list aren't couplings of the spins, and the order is in doubt.", "The spins lie far apart for so large a coupling. So the final difference probably comes from a distortion or a state that only one of the orders reached."]}}